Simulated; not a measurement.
{"formula": "MgNi2O4", "space_group": "I4_1/a", "property": "phonon spectrum", "method": {"name": "harmonic phonons by finite displacements in r²SCAN+U", "program": "The DFT code for the forces and phonopy 4.13 for the interpolation, with our own scripts for the force constants and sums", "known_error": "In our tests of r²SCAN on magnetic insulators, mostly with a U, the highest optical frequency at Γ, without any longitudinal shift, was typically 1% from the measured one and at worst 35% (17 crystals), and the entropy, which lacks the spins' part, up to 22% too low (4)."}, "notes": ["The force constants are from frozen waves at 4 distinct wavevectors, on a superlattice that is at least 11 Å across.", "The LO–TO splitting is from Born charges and ε∞ found by perturbation theory with PBEsol+U, on the crystal as relaxed in PBEsol+U, with a U of 6.2 eV on Ni, so the longitudinal modes and the highest frequency are less sure than the rest.", "The optical frequencies at Γ are without the shift of the longitudinal modes.", "The sums over the modes are given whether or not the crystal survives to each temperature, and leave out anharmonicity, thermal expansion and the spins' part.", "An instability between the calculated wavevectors could be missed, as could a weak one to a uniform strain.", "The Debye temperature is that of a Debye spectrum with the same mean frequency, and can lie far from the usual one, which rests on the sound waves.", "The dispersion's lines are in the reciprocal axes of the conventional cell, and run from Γ up to the wave that doubles the primitive cell. A point with * is interpolated, which is least sure for the lowest branches, and can make a real mode imaginary. At ζ = 0 the longitudinal modes have their shift for that direction.", "Wavevectors q are in the reciprocal axes of the conventional cell.", "The remaining notes are on the crystal's structure and ground state.", "In our tests on oxides, the gap in r²SCAN with a U missed measured ones by 0.5 eV on average, and was about as often too wide as too narrow.", "r²SCAN+U can choose the wrong magnetic order, or give one to a crystal that really has none."], "structure": {"origin_choice": 2, "cell": {"a": 5.871, "c": 8.061}, "sites": [["Mg", "4a", 0, 0.25, 0.125], ["Ni", "8d", 0, 0, 0.5], ["O", "16f", 0.0265, 0.0212, 0.7339]], "relaxed_in": "r²SCAN+U (U = 2.4 eV on Ni)", "starting_structure": "a calculated one from the Materials Project"}, "values": {"has_imaginary_modes": false, "highest_frequency_cm-1": 694, "optical_frequencies_at_gamma_cm-1": [197, 208, 208, 230, 251, 251, 252, 252, 274, 284, 291, 292, 342, 342, 360, 360, 367, 387, 391, 415, 431, 431, 462, 469, 491, 491, 520, 560, 560, 569, 578, 579, 609, 609, 655, 655, 657, 666, 672], "highest_longitudinal_frequency_at_gamma_cm-1": 684, "frequencies_at_zone_boundary_cm-1": {"q = (1/2, 0, 1/2)": [98, 104, 153, 163, 188, 212, 239, 245, 259, 262, 270, 297, 298, 306, 322, 327, 331, 347, 362, 376, 379, 393, 402, 420, 436, 455, 457, 495, 508, 515, 557, 562, 568, 570, 590, 622, 627, 641, 643, 650, 662, 694], "q = (1/2, 1/2, 0)": [137, 137, 156, 156, 224, 224, 242, 242, 248, 248, 266, 266, 303, 303, 322, 322, 334, 334, 363, 363, 383, 383, 408, 408, 439, 439, 479, 479, 535, 535, 555, 555, 568, 568, 603, 603, 636, 636, 651, 651, 660, 660], "q = (0, 0, 1)": [141, 141, 170, 170, 228, 228, 247, 247, 257, 257, 263, 263, 303, 303, 316, 316, 341, 341, 383, 383, 388, 388, 404, 404, 429, 429, 500, 500, 509, 509, 557, 557, 591, 591, 613, 613, 632, 632, 643, 643, 653, 653]}, "dispersion_cm-1": {"(ζ, 0, 0)": {"ζ = 0": [0, 0, 0, 197, 208, 209, 230, 251, 251, 252, 255, 274, 284, 291, 292, 342, 342, 360, 367, 378, 387, 391, 415, 431, 437, 462, 469, 491, 491, 520, 560, 569, 578, 579, 582, 609, 609, 655, 657, 666, 672, 675], "ζ = 1/2*": [90, 125, 169, 176, 205, 211, 218, 232, 247, 257, 276, 289, 290, 308, 324, 334, 339, 350, 352, 362, 389, 398, 399, 422, 425, 460, 462, 492, 510, 529, 546, 559, 569, 577, 601, 611, 623, 643, 649, 658, 659, 676], "ζ = 1": [141, 141, 170, 170, 228, 228, 247, 247, 257, 257, 263, 263, 303, 303, 316, 316, 341, 341, 383, 383, 388, 388, 404, 404, 429, 429, 500, 500, 509, 509, 557, 557, 591, 591, 613, 613, 632, 632, 643, 643, 653, 653]}, "(ζ, ζ, 0)": {"ζ = 0": [0, 0, 0, 197, 208, 209, 230, 251, 251, 252, 255, 274, 284, 291, 292, 342, 342, 360, 367, 378, 387, 391, 415, 431, 437, 462, 469, 491, 491, 520, 560, 569, 578, 579, 582, 609, 609, 655, 657, 666, 672, 675], "ζ = 1/4*": [83, 88, 130, 178, 189, 223, 234, 244, 255, 257, 265, 272, 273, 300, 317, 332, 337, 347, 372, 376, 378, 396, 399, 433, 443, 447, 455, 498, 505, 529, 557, 562, 571, 575, 589, 611, 614, 652, 654, 661, 662, 674], "ζ = 1/2": [137, 137, 156, 156, 224, 224, 242, 242, 248, 248, 266, 266, 303, 303, 322, 322, 334, 334, 363, 363, 383, 383, 408, 408, 439, 439, 479, 479, 535, 535, 555, 555, 568, 568, 603, 603, 636, 636, 651, 651, 660, 660]}, "(0, 0, ζ)": {"ζ = 0": [0, 0, 0, 197, 208, 208, 233, 251, 251, 252, 252, 279, 284, 291, 292, 342, 342, 360, 360, 367, 391, 397, 415, 431, 431, 462, 469, 491, 491, 520, 560, 560, 569, 579, 608, 609, 609, 655, 655, 657, 672, 684], "ζ = 1/2*": [91, 91, 138, 183, 183, 210, 243, 244, 244, 260, 265, 274, 274, 320, 322, 349, 349, 364, 364, 369, 372, 386, 419, 419, 429, 443, 459, 504, 504, 534, 555, 555, 561, 597, 604, 612, 612, 646, 646, 655, 662, 685], "ζ = 1": [141, 141, 170, 170, 228, 228, 247, 247, 257, 257, 263, 263, 303, 303, 316, 316, 341, 341, 383, 383, 388, 388, 404, 404, 429, 429, 500, 500, 509, 509, 557, 557, 591, 591, 613, 613, 632, 632, 643, 643, 653, 653]}}, "density_of_states": {"bin_width_cm-1": 40, "percent_of_modes": [0, 1, 2, 3, 5, 6, 10, 7, 9, 9, 7, 4, 5, 6, 7, 7, 9, 1]}, "mean_frequency_cm-1": 405, "mean_frequency_by_element_cm-1": {"Mg": 344, "Ni": 309, "O": 468}, "debye_temperature_of_the_mean_frequency_K": 777, "widest_gap_cm-1": 0, "zero_point_energy_meV_per_atom": 75.3, "vibrational_free_energy_meV_per_atom": {"50 K": 75, "100 K": 75, "200 K": 69, "298 K": 57, "600 K": -14, "1000 K": -162}, "vibrational_entropy_J_per_K_mol_atoms": {"50 K": 0.4, "100 K": 2.3, "200 K": 8.5, "298 K": 14.8, "600 K": 29.4, "1000 K": 41.4}, "isochoric_heat_capacity_J_per_K_mol_atoms": {"50 K": 1.1, "100 K": 5.1, "200 K": 13.3, "298 K": 18.0, "600 K": 22.8, "1000 K": 24.1}, "isochoric_specific_heat_at_298_K_J_per_g_K": 0.614, "mean_on_site_force_constant_N_per_m": {"Mg": 193, "Ni": 407, "O": 228}, "rms_displacement_along_one_axis_at_298_K_Å": {"Mg": 0.071, "Ni": 0.059, "O": 0.072}, "rms_displacement_along_one_axis_at_0_K_Å": {"Mg": 0.049, "Ni": 0.035, "O": 0.052}, "rms_displacement_by_axis_at_298_K_Å": {"Mg": {"c": 0.071, "perpendicular to c": 0.072}, "Ni": {"c": 0.057, "perpendicular to c": 0.059}, "O": {"c": 0.071, "perpendicular to c": 0.073}}}, "ground_state": {"method": "r²SCAN+U", "program": "dft", "energy_above_hull_meV_per_atom": 33, "magnetic_order": "ferromagnetic"}, "notes_on_the_results": {"notes": ["The zone's boundary is listed only where a wave doubles the cell. The softest mode there has 61% of its kinetic energy on Ni and 34% on O.", "The spectrum has no gap wider than 6 cm⁻¹.", "The forces are those of its calculated ferromagnetic order at 0 K.", "The remaining notes are on the crystal's structure and ground state.", "Another structure of this formula, one from our own calculations in space group Imma, lies 30 meV per atom below the crystal."]}, "run_times": {"this_property": ["r²SCAN+U single point, 56 runs (spin-polarised): from 17 s (14 atoms, 8×8×8 k-mesh) to 2.5 min (28 atoms, 256 k-points) on 16 vCPUs, summing to 88 min.", "PBEsol+U single point, 5 runs (14 atoms, spin-polarised): from 5 s (4×4×4 k-mesh, light settings) to 16 s (7×7×7 k-mesh) on 4 vCPUs (AMD EPYC), summing to 44 s.", "PBEsol+U single point (14 atoms, 8×8×8 k-mesh, spin-polarised): 10 s on 16 vCPUs (AMD EPYC).", "PBEsol+U search for the lowest filling of the orbitals, 2 runs (14 atoms, 16 k-points, spin-polarised, light settings): 3 to 4 s each on 4 vCPUs (AMD EPYC).", "PBEsol+U relaxation (14 atoms, 5×5×5 k-mesh, spin-polarised, 6 steps): 11 s on 16 vCPUs (AMD EPYC).", "PBEsol+U single point with band energies, 2 runs (14 atoms, 7×7×7 k-mesh, spin-polarised): 6 s (bands at 28 k-points) and 16 s (bands at 131 k-points) on 16 vCPUs (AMD EPYC).", "PBEsol+U single point with band energies (14 atoms, 7×7×7 k-mesh, bands at 15 k-points, spin-polarised): 20 s on 4 vCPUs (AMD EPYC).", "PBEsol+U DFPT permittivity and Born charges with their ground state (14 atoms, 7×7×7 k-mesh, 10×10×10 k-mesh for the field's response in a reduced basis, spin-polarised): 6.2 min on 16 vCPUs (AMD EPYC).", "phonopy, phonon spectrum and thermal properties from given force constants (14 atoms): 9 s on 4 vCPUs (AMD EPYC).", "phonopy, phonon density of states from given force constants (14 atoms): 5 s on 4 vCPUs (AMD EPYC).", "phonopy, phonon dispersion from given force constants (14 atoms): 2 s on 4 vCPUs (AMD EPYC).", "Together these used 25 vCPU-hours."]}}